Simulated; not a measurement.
{"formula": "PbTiO3", "space_group": "P4mm", "property": "vacancy", "of": {"defect": "Pb vacancy", "charge": 0}, "method": {"name": "r²SCAN supercell, relaxed in a fixed cell", "program": "dft", "known_error": "In 25 pure metals the vacancy's energy was 0.3 eV from the measured one on average and up to 1.1 eV off, and five vacancies other than O's in compounds with a gap were 0.2 to 1.1 eV too low; no alloy or metallic compound was checked, and of magnetic compounds only two oxides, whose O vacancies were 0.3 and 0.9 eV too high."}, "notes": ["It is in a supercell of 80 atoms that repeats every 10.9 Å.", "In the compound the chemical potential of Pb is at most its element's, and wherever it is lower, the vacancy costs less by as much.", "Only the neutral defect was calculated, though in a crystal with a gap a charged one may cost less.", "The values leave out spin–orbit coupling.", "The remaining notes are on the crystal's structure and ground state.", "The gap in r²SCAN is typically 20 to 30% too narrow, by our tests."], "caution": "Some of these results are doubtful; see the notes after them.", "values": {"formation_energy_with_its_atom_put_in_its_element_eV": 4.23, "the_same_with_no_atom_moved_eV": 5.17, "element_as": "fcc Pb (space group Fm-3m)", "change_of_net_moment_muB": 0.0}, "structure": {"cell": {"a": 3.842, "c": 4.486}, "sites": [["Pb", "1a", 0, 0, 0], ["Ti", "1b", 0.5, 0.5, 0.4515], ["O", "1b", 0.5, 0.5, 0.8397], ["O", "2c", 0.5, 0, 0.3486]], "relaxed_in": "r²SCAN", "starting_structure": "a measured one from the Crystallography Open Database"}, "ground_state": {"method": "r²SCAN", "program": "dft", "energy_above_hull_meV_per_atom": 0, "magnetic_order": "none"}, "notes_on_the_results": {"notes": ["Relaxing moves the nearest atoms: 8 O by 0.05 to 0.16 Å outwards.", "The crystal's gap in r²SCAN is 2.15 eV, and the vacancy leaves 2.0 holes in the valence band or near it. Electrons or holes crowd the band of so small a cell, and an estimate of that, 0.62 eV, has been taken off the energy. Even so, the vacancy's energy can lie 0.5 eV from a lone one's.", "Many real oxides, nitrides and halides trap a hole on one or two anions beside a cation's vacancy, and a functional without exact exchange tends to spread it. So such a vacancy's empty levels may lie much deeper in the gap, and nothing here shows that it is a shallow acceptor.", "A learned potential (PET-OMat) gave DFT its first guess, and found no other low minimum by pushing the atoms around this vacancy. Four further starting structures for DFT had a new bond between two of the vacancy's anions. Those gave no clearly lower form. Also relaxed: the same site from a starting structure with bonded anions, 1.59 eV higher (its largest move is O's 0.63 Å and its shortest new contact is O–O at 1.49 Å); the same site from a starting structure with bonded anions, 1.96 eV higher (its largest move is O's 1.52 Å and its shortest new contact is O–O at 1.45 Å); the same site from a starting structure with bonded anions, 2.75 eV higher (its largest move is O's 1.33 Å and its shortest new contact is O–O at 1.44 Å); the same site from a starting structure with bonded anions, 2.83 eV higher.", "The remaining notes are on the crystal's structure and ground state.", "Its cell's c ends 8% longer than in the measured structure from which it began, which is beyond the usual error."]}, "run_times": {"this_property": ["The learned potential PET-OMat, relaxations of a supercell with a vacancy (79 atoms, 1 defect position): 40 s on 16 vCPUs (Intel Xeon).", "r²SCAN relaxation in a fixed cell, 6 runs (2×2×2 k-mesh): from 37 s (79 atoms, 8 steps) to 69 s (79 atoms, 10 steps) on 16 vCPUs (AMD EPYC), summing to 5.3 min.", "r²SCAN single point, 11 runs (79 atoms): from 31 s (16 k-points) to 63 s (2×2×2 k-mesh, spin-polarised) on 16 vCPUs (AMD EPYC), summing to 8.9 min.", "r²SCAN single point, 3 runs: from 3 s (5 atoms, 128 k-points) to 59 s (79 atoms, 2×2×2 k-mesh) on 4 vCPUs, summing to 66 s.", "Together these used 4.0 vCPU-hours.", "Its runs, timed or not, include those on the perfect crystal, but not any shared ones behind its element's energy."]}}